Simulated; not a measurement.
{"formula": "LiRh2Zn3", "space_group": "Cmmm", "property": "electric field gradients and quadrupole couplings", "method": {"name": "r²SCAN", "program": "dft", "known_error": "In our tests on 74 crystals, 83 quadrupole couplings of various elements lay typically 10% from the measured ones, and within 25% four times in five, though small ones can be far off."}, "notes": ["The gradients are for atoms at rest. Vzz is the tensor's principal value of largest size. A coupling is the size of eQVzz/h, for the isotope's tabulated quadrupole moment Q (Stone, IAEA, INDC(NDS)-0833, 2021). A site's number counts its element's sites in the structure's order."], "caution": "Some of these results are doubtful; see the notes after them.", "structure": {"cell": {"a": 4.172, "b": 12.722, "c": 3.027}, "sites": [["Li", "2a", 0, 0, 0], ["Rh", "4i", 0, 0.3425, 0], ["Zn", "2c", 0.5, 0, 0.5], ["Zn", "4j", 0, 0.1751, 0.5]], "relaxed_in": "r²SCAN", "starting_structure": "a calculated one from the Alexandria database"}, "values": {"sites": {"Li": {"Vzz_1e21_V_per_m2": 0.23, "asymmetry": 0.12, "isotope": "7Li", "quadrupole_coupling_size_MHz": 0.22, "highest_NQR_line_MHz": 0.11}, "Rh": {"Vzz_1e21_V_per_m2": -3.21, "asymmetry": 0.14}, "Zn1": {"Vzz_1e21_V_per_m2": 9.37, "asymmetry": 0.5, "Vzz_axis": "along a", "isotope": "67Zn", "quadrupole_coupling_size_MHz": 27.6, "highest_NQR_line_MHz": 7.94}, "Zn2": {"Vzz_1e21_V_per_m2": -3.05, "asymmetry": 0.95, "Vzz_axis": "along a", "isotope": "67Zn", "quadrupole_coupling_size_MHz": 8.99, "highest_NQR_line_MHz": 2.4}}}, "ground_state": {"method": "r²SCAN", "program": "dft", "energy_above_hull_meV_per_atom": 13, "magnetic_order": "none"}, "notes_on_the_results": {"notes": ["At Li and Rh, a coarser mesh of k-points may change the gradient by up to a quarter, or by 0.04 × 10²¹ V/m² where it is small.", "Where the asymmetry is near 1, Vzz's sign and axis say little."]}, "run_times": {"this_property": ["r²SCAN single point with electric field gradients (6 atoms, 5,100 k-points): 10 s on 16 vCPUs (AMD EPYC).", "r²SCAN single point with electric field gradients (6 atoms, 2,250 k-points): 52 s on 4 vCPUs (Intel Xeon).", "Together these used 6.1 vCPU-minutes."]}}